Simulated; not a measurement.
{"formula": "HgIn4As4Se", "space_group": "R3m", "property": "point defect", "of": {"defect": "N on Se's site"}, "method": {"name": "HSE06 supercell at one k-point, with the atoms held where r²SCAN+rVV10 left them after a search in PBEsol, and corrected for its size", "program": "VASP 6.6.1, with our DFT code for the band gap and the permittivities, and pydefect 0.10.1 for the correction", "known_error": "Only two deep acceptors' levels were checked, which were 0.06 and 0.13 eV deeper than measured; those tests had no host whose gap r²SCAN closes."}, "notes": ["Charges from +1 to −1 were calculated, in a supercell of 70 atoms whose images lie 11.4 Å apart. There, at one mean-value k-point, away from Γ, VASP relaxed ten defect structures with PBEsol, and then, with r²SCAN+rVV10, the best at each charge that the defect held. A relaxation stops, often at its first step in the second functional, once it is predicted to gain under 4 meV more in the first or 8 meV in the second, and that gain is counted. One that runs out of steps may have up to 50 meV left. The size correction (after Kumagai and Oba) uses a static permittivity of 14.5 to 15.3 by axis, from our DFT code's perturbation theory with r²SCAN. That functional gives this crystal next to no gap, so the permittivity is a rough one, from a coarse k-mesh that avoids the points of high symmetry.", "A shallow level's depth isn't the hybrid's own, since the model takes its mass and permittivity from the study in r²SCAN."], "caution": "Some of these results are doubtful; see the notes after them.", "values": {"host_band_gap_eV": 0.3, "stable_charges": [0, -1], "transition_levels": [{"charges": "0/-1", "above_valence_band_eV": 0.03, "below_conduction_band_eV": 0.27, "kind": "shallow acceptor"}]}, "structure": {"cell": {"a": 4.304, "c": 52.931}, "sites": [["Hg", "3a", 0, 0, 0], ["In", "3a", 0, 0, 0.1972], ["In", "3a", 0, 0, 0.3978], ["In", "3a", 0, 0, 0.5965], ["In", "3a", 0, 0, 0.7975], ["As", "3a", 0, 0, 0.0483], ["As", "3a", 0, 0, 0.2471], ["As", "3a", 0, 0, 0.4477], ["As", "3a", 0, 0, 0.8474], ["Se", "3a", 0, 0, 0.6458]], "relaxed_in": "r²SCAN+rVV10", "starting_structure": "a calculated one, made by putting other elements into a structure from the Materials Project or the Crystallography Open Database and relaxing it with the learned potential PET-OMat"}, "ground_state": {"method": "r²SCAN+rVV10", "program": "our DFT code", "energy_above_hull_meV_per_atom": 10, "magnetic_order": "none"}, "notes_on_the_results": {"notes": ["VASP then ran HSE06 on two of the defect's structures and on the perfect cell, with the atoms held. Those are the states that were stable in r²SCAN or might become so, and the hybrid hasn't tested any other charge. The valence-band top is the perfect cell's highest level, moved by r²SCAN's step from its k-point to the true top, and the gap of 0.3 eV is HSE06's by our DFT code. Spin–orbit coupling is left out, and may narrow that gap by up to a few tenths of an eV.", "As the Fermi level rises through the gap, the defect's charge goes from 0 to −1. (0/−1) is shallow: no deeper state of its hole was found, and a hydrogen-like model with a calculated band mass of 0.51 free-electron masses binds it by roughly 0.031 eV. No positive state was found to be stable in the gap.", "Counting from the valence-band top, the study from r²SCAN+rVV10's energies, in the same gap, has (0/−1) shallow, about 0.031 eV from the valence-band top by a hydrogen-like model.", "At a charge of −1, it has 1 In at 2.14 Å and 3 Hg at 2.25 Å, where Se had 1 In at 2.60 Å and 3 Hg at 2.72 Å.", "In HSE06 some of the charge is in a band at a charge of 0, so that state is left out.", "These further numbers aren't settled. A state at a charge of 0 isn't counted, since some of the charge is in a band. If it is counted, then by HSE06's own states, at 0 and −1, (0/−1) lies 0.00 eV inside the valence band. The energy of so spread a hole depends on the cell. At its one k-point, the perfect crystal's highest filled level lies 0.18 eV below the valence-band top, and the hole gains up to 0.07 eV by exchange with itself.", "With so narrow a gap in r²SCAN the bands are far from parabolic, so the band mass is rough, and so is a shallow level's depth. Only the nearest neighbours are listed, so longer bonds may be left out.", "In r²SCAN+rVV10 the crystal's bands meet or nearly do, so its step to the valence-band top is rough.", "The remaining notes are on the crystal's structure and ground state.", "The ground state's bands, in r²SCAN+rVV10, touch or overlap only slightly, and that functional can close a real gap."]}, "run_times": {"this_property": ["Our DFT code, r²SCAN single point, 2 runs (10 atoms): 14 s (49 k-points) and 35 s (361 k-points) on 4 vCPUs (AMD EPYC).", "Our DFT code, r²SCAN single point with band energies, 2 runs (10 atoms, 196 k-points): 16 s (bands at 88 k-points) and 42 s (bands at 280 k-points) on 16 vCPUs (AMD EPYC).", "Our DFT code, r²SCAN single point with band energies (10 atoms, 196 k-points, bands at 3 k-points): 23 s on 4 vCPUs (AMD EPYC).", "Our DFT code, HSE06 single point (10 atoms, 64 k-points): 71 s on 16 vCPUs (AMD EPYC).", "Our DFT code, HSE06 single point with band energies, 2 runs (10 atoms, 64 k-points, bands at 3 k-points): 86 s to 1.9 min each on 16 vCPUs (AMD EPYC).", "Our DFT code, r²SCAN single point with band energies (10 atoms, 100 k-points, bands at 4 k-points): 10 s on 4 vCPUs (AMD EPYC).", "Our DFT code, r²SCAN DFPT permittivity and Born charges with their ground state (10 atoms, 25 k-points): 10 min on 4 vCPUs (Intel Xeon Platinum 8488C).", "Our DFT code, r²SCAN DFPT Γ-point phonons with their ground state (10 atoms, 25 k-points): 34 min on 4 vCPUs (AMD EPYC).", "pydefect, finite-size charge corrections, 10 runs: 2 to 3 s each on 4 vCPUs, summing to 24 s.", "Its runs, timed or not, include those on the perfect crystal, and the semilocal search for the defect's structures."]}}